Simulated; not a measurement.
{"formula": "BaPrMn2O5", "space_group": "P4/mmm", "property": "magnetic ground state among collinear orders", "method": {"name": "r²SCAN+U (U = 1.7 eV on Mn)", "program": "our DFT code", "known_error": "On oxides and halides with a U in our tests, it told rightly whether a magnet has a net moment or is an antiferromagnet in 158 of 184, missed measured ordered moments by 0.3 μB on average, and gave an order to 10 of 11 that really have none. Its competing phases and elements may have used one too. Put on one zero, their energies agreed within 0.13 meV per atom in nine of ten, but about one magnetic run in fifty ended in another state."}, "notes": ["The moments are spins alone, and a site's is that within a sphere whose radius is about 0.4 of its atom's shortest bond.", "Pr is calculated as trivalent, with its 4f electrons held in the core, so their moment and levels are left out. Its PAW file is pslibrary's, regenerated with an added f projector that was set by agreement with VASP."], "caution": "Some of these results are doubtful; see the notes after them.", "values": {"magnetic_order_without_4f_moments": "antiferromagnetic", "kind_of_order_is_decided_in_this_method": false, "net_moment_without_4f_moments_μB_per_formula_unit": 0.0, "site_moments_without_4f_moments_μB": {"Mn": [3.69, -3.69]}, "list_of_orders": [{"order": "the ground state's order (spins opposed in all of the Mn–Mn pairs at 3.78 Å, none at 3.99 Å and all at 4.05 Å)", "energy_meV_per_magnetic_atom": -81}, {"order": "spins opposed in none of the Mn–Mn pairs at 3.78 Å, none at 3.99 Å and all at 4.05 Å", "energy_meV_per_magnetic_atom": -44}, {"order": "spins opposed in all of the Mn–Mn pairs at 3.78 Å, none at 3.99 Å and none at 4.05 Å", "energy_meV_per_magnetic_atom": -40}, {"order": "parallel spins", "energy_meV_per_magnetic_atom": 0}, {"order": "spins opposed in all of the Mn–Mn pairs at 3.78 Å, all at 3.99 Å and all at 4.05 Å", "energy_meV_per_magnetic_atom": 163}]}, "structure": {"cell": {"a": 3.992, "c": 7.743}, "sites": [["Ba", "1a", 0, 0, 0], ["Pr", "1b", 0, 0, 0.5], ["Mn", "2h", 0.5, 0.5, 0.2596], ["O", "1c", 0.5, 0.5, 0], ["O", "4i", 0, 0.5, 0.3033]], "relaxed_in": "r²SCAN+U (U = 1.7 eV on Mn)", "starting_structure": "a calculated one from the Materials Project"}, "ground_state": {"method": "r²SCAN+U", "program": "our DFT code", "energy_above_hull_meV_per_atom": 0}, "notes_on_the_results": {"notes": ["By their coarse meshes of k-points, the list's energies can be several meV off.", "Spins are opposed in all of the Mn–Mn pairs at 3.72 Å and in none at 3.99 Å. The spins form alternating (001) layers, 3.7 to 4.0 Å apart. The pairs that O bridges at over 140° are Mn–O–Mn at 3.99 Å (161°), all parallel; and Mn–O–Mn at 4.02 Å (180°), all opposed.", "This is the lowest state found from 12 collinear starts. The list's distances and energies, per Mn, are from rougher runs with fewer k-points, on the structure relaxed from parallel spins. With the two compared states relaxed and with the full k-points, this state lies 86 meV per Mn below parallel spins. The list leaves out further states, from +4.2 up.", "The Mn ions lie on a symmetry axis and, by a rough count from the net moment, may have their d level partly filled, and no run started from a Jahn–Teller distortion that alternates from ion to ion. So r²SCAN+U could have missed a gap that needs such a distortion, or an order of the orbitals or charges.", "The electrons with a U may settle in several states, and this is the lowest that a search found in this cell.", "The crystal comes out as a metal with its U, which suits insulators: a U favours moments, and an order of charges or orbitals that would open a gap can be missed."]}}